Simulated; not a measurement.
{"formula": "BaNbO2N", "space_group": "P4/mmm", "property": "refractive index and optical absorption", "method": {"name": "r²SCAN by independent particles, moved to HSE06's gap, without excitons, local fields, phonons or spin–orbit coupling", "program": "dft", "known_error": "In our tests on 54 crystals with direct gaps over 1.2 eV, it missed the refractive index measured below the gap by 3% on average, while Abbe numbers were about a quarter too high, and absorption near the edge was often only half the measured."}, "notes": ["The onsets share the error of HSE06's gap. In our tests on 150 semiconductors to which it gave 1 to 4 eV, HSE06 missed the measured gap by 0.3 eV on average, and was up to about 1 eV too narrow in ionic ones."], "caution": "Some of these results are doubtful; see the notes after them.", "values": {"refractive_index_at_long_wavelengths": 2.87, "electronic_permittivity": 8.48, "refractive_index_at_589_nm": 2.98, "refractive_index_at_589_nm_by_polarisation": {"across c": 2.37, "along c": 4.2}, "birefringence_at_long_wavelengths": 1.039, "birefringence_at_589_nm": 1.831, "abbe_number": null, "onset_of_direct_absorption_at_1_per_μm_eV": 1.23, "onset_above_band_gap_eV": 0.18, "onset_of_direct_absorption_at_10_per_μm_eV": 1.66, "direct_absorption_at_589_nm_per_μm": 14, "efficiency_of_an_ideal_solar_cell_0.5_μm_thick_by_direct_absorption_percent": 26.9}, "structure": {"cell": {"a": 4.117, "c": 4.098}, "sites": [["Ba", "1a", 0, 0, 0], ["Nb", "1d", 0.5, 0.5, 0.5], ["O", "2e", 0, 0.5, 0.5], ["N", "1c", 0.5, 0.5, 0]], "relaxed_in": "r²SCAN", "starting_structure": "a calculated one from the Materials Project"}, "ground_state": {"method": "r²SCAN", "program": "dft", "energy_above_hull_meV_per_atom": 88, "magnetic_order": "none"}, "notes_on_the_results": {"notes": ["Every transition is moved up by 0.82 eV, which makes the least direct gap 1.05 eV, as in HSE06. That is also its band gap.", "The transition across r²SCAN's least direct gap, at Γ, is forbidden or nearly so: its Kane energy 2|p|²/m is under 0.01 eV. The first transition at that point whose mean Kane energy is 1 eV or more lies 0.57 eV higher.", "Some polarisation reaches 1 per μm at 1.21 eV, and at 1.47 eV all of them do, a spread of 0.25 eV. By axis, it is first reached at 1.21 eV across c and 1.47 eV along c.", "Up to 8 eV, the mean ε₂, smoothed by 0.1 eV, has peaks of 5.9 at 2.6 eV and 6.1 at 4.9 eV.", "Light of 589 nm lies above the direct gap, so the index there is the real part of a complex one, which we haven't tested and which can change fast with the wavelength. The mean index doesn't rise from 656 nm to 486, where it is 3.06 and 2.96, so it has no Abbe number.", "The mean indices, the absorption, its onsets and the efficiency are from n and k averaged over the three principal polarisations, whose permittivities are the eigenvalues of the complex tensor. The electronic permittivity is the mean of those eigenvalues in the static limit, and so needn't be the mean index squared. At 589 nm the three polarisations have indices of 2.37, 2.37 and 4.20, and coefficients 4πk/λ of 5.3, 5.3 and 32 per μm. Where the polarisations differ much, a real film or powder can be far from their mean, depending on its grains' size and orientation.", "Sunlight (AM1.5G) offers 45.5 mA/cm² above the band gap of 1.05 eV, of which a film 500 nm thick on a mirror, with no reflection at its front, absorbs 38.6. With only the radiative loss of a perfect absorber with that gap, a film's efficiency would be 26.9%. That is as uncertain as the absorption near the edge.", "The shift exceeds the gap that it corrects, so the strength of the absorption near the edge is uncertain.", "The remaining notes are on the crystal's structure and ground state.", "The crystal lies 88 meV per atom above another structure of this formula, one from our own calculations in space group Pmc2_1.", "In r²SCAN, a gap as narrow as this crystal's is often half the real one, or less."]}, "run_times": {"this_property": ["HSE06 single point with band energies (5 atoms, 250 k-points, bands at 4 k-points): 21 s on 16 vCPUs (AMD EPYC).", "r²SCAN single point with independent-particle optics (5 atoms, 432 k-points, 46 bands, k·p interpolation between the k-points): 23 s on 4 vCPUs (AMD EPYC).", "r²SCAN single point with independent-particle optics (5 atoms, 432 k-points, 1 k-point for the optics, 17 empty bands): 7 s on 4 vCPUs (AMD EPYC).", "Together these used 7.6 vCPU-minutes."]}}